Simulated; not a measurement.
{"formula": "CoSn2F6·6H2O", "space_group": "P-1", "property": "electric field gradients and quadrupole couplings", "method": {"name": "r²SCAN+U+rVV10 (U = 2.3 eV on Co)", "program": "dft", "known_error": "In our tests on 74 crystals, none a known magnet or with a U, 83 quadrupole couplings lay typically 10% from the measured ones, but small ones can be far off, and in four salts with nearly degenerate d orbitals Fe's Mössbauer splittings were mostly 1.6 to 3 times too large."}, "notes": ["The gradients are for atoms at rest. Vzz is the tensor's principal value of largest size. A coupling is the size of eQVzz/h, for the isotope's tabulated quadrupole moment Q (Stone, IAEA, INDC(NDS)-0833, 2021). A site's number counts its element's sites in the structure's order.", "Spin–orbit coupling is left out, which can move the gradients at and beside Sn. In our tests it moved some heavy elements' by next to nothing, and Bi's in Bi₂Se₃ by over half.", "The gradients are those of the magnetic state, whose order, uneven filling of the orbitals or slight distortion can give a site a gradient or an asymmetry that the structure's symmetry forbids. Where it makes a site's atoms differ, the largest is given. An NQR line leaves out the hyperfine field of that order, which would split it.", "Our tests had no ²H. Where water or a CH₃, NH₃ or NH₄ group turns, a measured coupling is an average, and can be far smaller.", "The remaining notes are on the crystal's structure and ground state.", "In our tests on oxides, the gap in r²SCAN with a U missed measured ones by 0.5 eV on average, and was about as often too wide as too narrow.", "r²SCAN+U+rVV10 can choose the wrong magnetic order, or give one to a crystal that really has none."], "caution": "Some of these results are doubtful; see the notes after them.", "structure": {"cell": {"a": 6.546, "b": 6.963, "c": 6.879, "alpha": 77.11, "beta": 69.8, "gamma": 80.04}, "sites": [["Co", "1a", 0, 0, 0], ["Sn", "2i", 0.3455, 0.3783, 0.3271], ["O", "2i", 0.1724, 0.2444, 0.8397], ["O", "2i", 0.2026, 0.8304, 0.7645], ["O", "2i", 0.2122, 0.8882, 0.1685], ["H", "2i", 0.0824, 0.367, 0.8054], ["H", "2i", 0.1158, 0.7427, 0.7387], ["H", "2i", 0.2468, 0.9275, 0.633], ["H", "2i", 0.2665, 0.2775, 0.9091], ["H", "2i", 0.2476, 0.9657, 0.2535], ["H", "2i", 0.3498, 0.8209, 0.0883], ["F", "2i", 0.0346, 0.4188, 0.292], ["F", "2i", 0.3015, 0.0806, 0.4096], ["F", "2i", 0.4346, 0.3174, 0.023]], "relaxed_in": "r²SCAN+U+rVV10 (U = 2.3 eV on Co)", "starting_structure": "a measured one from the Crystallography Open Database"}, "values": {"sites": {"Co": {"Vzz_1e21_V_per_m2": 10.3, "asymmetry": 0.48, "Vzz_axis": "at 56° to its shortest bond (to O)", "isotope": "59Co", "quadrupole_coupling_size_MHz": 105, "highest_NQR_line_MHz": 21.9}, "Sn": {"Vzz_1e21_V_per_m2": -26.2, "asymmetry": 0.11}, "O1": {"Vzz_1e21_V_per_m2": -12.4, "asymmetry": 0.77, "isotope": "17O", "quadrupole_coupling_size_MHz": 7.65, "highest_NQR_line_MHz": 2.1}, "O2": {"Vzz_1e21_V_per_m2": -11.1, "asymmetry": 0.92, "isotope": "17O", "quadrupole_coupling_size_MHz": 6.85, "highest_NQR_line_MHz": 1.84}, "O3": {"Vzz_1e21_V_per_m2": -12.6, "asymmetry": 0.72, "isotope": "17O", "quadrupole_coupling_size_MHz": 7.83, "highest_NQR_line_MHz": 2.17}, "H1": {"Vzz_1e21_V_per_m2": 3.35, "asymmetry": 0.11, "isotope": "2H", "quadrupole_coupling_size_MHz": 0.232, "highest_NQR_line_MHz": 0.18}, "H2": {"Vzz_1e21_V_per_m2": 3.35, "asymmetry": 0.09, "isotope": "2H", "quadrupole_coupling_size_MHz": 0.232, "highest_NQR_line_MHz": 0.179}, "H3": {"Vzz_1e21_V_per_m2": 3.18, "asymmetry": 0.1, "isotope": "2H", "quadrupole_coupling_size_MHz": 0.22, "highest_NQR_line_MHz": 0.171}, "H4": {"Vzz_1e21_V_per_m2": 3.37, "asymmetry": 0.12, "isotope": "2H", "quadrupole_coupling_size_MHz": 0.233, "highest_NQR_line_MHz": 0.181}, "H5": {"Vzz_1e21_V_per_m2": 3.32, "asymmetry": 0.12, "isotope": "2H", "quadrupole_coupling_size_MHz": 0.229, "highest_NQR_line_MHz": 0.179}, "H6": {"Vzz_1e21_V_per_m2": 3.36, "asymmetry": 0.12, "isotope": "2H", "quadrupole_coupling_size_MHz": 0.232, "highest_NQR_line_MHz": 0.181}, "F1": {"Vzz_1e21_V_per_m2": 7.07, "asymmetry": 0.5}, "F2": {"Vzz_1e21_V_per_m2": 7.55, "asymmetry": 0.47}, "F3": {"Vzz_1e21_V_per_m2": 7.18, "asymmetry": 0.42}}}, "ground_state": {"method": "r²SCAN+U+rVV10", "program": "dft", "energy_above_hull_meV_per_atom": 0, "magnetic_order": "ferromagnetic", "kind_of_order_is_decided_in_this_method": false}, "notes_on_the_results": {"notes": ["By Löwdin's projections, Co's d orbitals hold 7.21 electrons, and dxy + dx²−y² − (dxz + dyz)/2 − dz² is +0.40, with z along the axis of Vzz. These counts move charge from anions to cations, so they compare only between sites with like neighbours, and to about 0.03 electron. A positive imbalance makes Vzz more positive, but uneven p orbitals, which aren't counted, often outweigh it.", "Where the asymmetry is near 1, Vzz's sign and axis say little.", "The remaining notes are on the crystal's structure and ground state.", "Its volume ends 8% smaller than in the measured structure from which it began. The calculation leaves out thermal and zero-point expansion.", "The magnetic order is undecided, since the lowest states are too close to rank with confidence.", "The electrons with a U may settle in several states, and this is the lowest that a search found in this cell."]}, "run_times": {"this_property": ["r²SCAN+U+rVV10 single point with electric field gradients (27 atoms, 180 k-points, spin-polarised): 2.0 min on 16 vCPUs (Intel Xeon).", "r²SCAN+U+rVV10 single point (27 atoms, 180 k-points, spin-polarised): 2.2 min on 16 vCPUs (Intel Xeon).", "Together these used 67 vCPU-minutes."]}}